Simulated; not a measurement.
{"formula": "Ba2Cd2O2TeS", "space_group": "P3m1", "property": "Bader charges", "method": {"name": "r²SCAN+rVV10, with Bader's analysis of the density", "program": "our DFT code", "known_error": "In our tests on over 100 crystals, our DFT code's and VASP's mean charges of an element differed by 0.01 e in the median, and by about 0.3 e at most, in perchlorates, where our DFT code's match a calculation with all the electrons."}, "notes": ["Sites are numbered by element in the order of the structure's list, and are given only where an element's atoms differ by 0.05 e or more.", "A Bader charge is not an oxidation state: in a salt it's usually smaller, and in an alloy it also counts how the atoms share the space.", "Our own script averages the atoms' charges, and gives any maximum of the density on a bond between two like atoms of a non-metal or metalloid to those atoms.", "The values leave out spin–orbit coupling.", "The remaining notes are on the crystal's structure and ground state.", "The gap of an oxide of Zn, Cd, In or tetravalent Sn in r²SCAN+rVV10 is often half the real one.", "With spin–orbit coupling a gap in r²SCAN+rVV10 is usually too narrow, so it needn't be nearer the real one than the gap without."], "structure": {"cell": {"a": 4.328, "c": 12.614}, "sites": [["Ba", "1a", 0, 0, 0], ["Ba", "1b", "1/3", "2/3", 0.4692], ["Cd", "1c", "2/3", "1/3", 0.2499], ["Cd", "1c", "2/3", "1/3", 0.7817], ["O", "1c", "2/3", "1/3", 0.418], ["O", "1c", "2/3", "1/3", 0.9499], ["Te", "1a", 0, 0, 0.6834], ["S", "1b", "1/3", "2/3", 0.1865]], "relaxed_in": "r²SCAN+rVV10", "starting_structure": "a calculated one from the Open Quantum Materials Database"}, "values": {"mean_charges_e": {"Ba": 1.51, "Cd": 0.82, "O": -1.36, "Te": -0.85, "S": -1.11}, "charges_of_unlike_sites_e": {"Cd1": 0.95, "Cd2": 0.7}, "mean_basin_volumes_Å3": {"Ba": 27.0, "Cd": 21.1, "O": 18.4, "Te": 41.0, "S": 30.5}}, "ground_state": {"method": "r²SCAN+rVV10", "program": "our DFT code", "energy_above_hull_meV_per_atom": 11, "magnetic_order": "none"}, "run_times": {"this_property": ["Our DFT code, r²SCAN+rVV10 single point with Bader charges (8 atoms, 225 k-points): 35 s on 4 vCPUs (AMD EPYC)."]}}